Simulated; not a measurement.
{"formula": "WNi2RhPt2", "space_group": "Pmc2_1", "property": "plasma frequency and Fermi velocity", "method": {"name": "r²SCAN", "program": "The DFT code and BoltzTraP2 26.3.1", "known_error": "In our tests on 28 metals, its plasma frequencies missed the measured ones by 13% in the median and were mostly too high, most of all in the magnets Fe and FeSn, at 1.7 and 2.6 times the measured."}, "notes": ["BoltzTraP2 interpolated the bands from 1482 irreducible k-points. The sums over the Fermi surface are at 300 K, without spin–orbit coupling. The plasma frequency is Drude's, unscreened. All electrons are taken to have one mean free path λ, which isn't calculated. Correlations that make electrons heavier are left out.", "These are the figures of the magnetic order that is given, and can change much with that order."], "caution": "The crystal's structure or ground state is in some doubt; see the notes after the results.", "structure": {"cell": {"a": 3.719, "b": 8.161, "c": 5.357}, "sites": [["W", "2a", 0, 0.1705, 0], ["Ni", "2a", 0, 0.1553, 0.4813], ["Ni", "2b", 0.5, 0.3232, 0.2363], ["Rh", "2b", 0.5, 0.0087, 0.2346], ["Pt", "2a", 0, 0.4936, 0.9843], ["Pt", "2b", 0.5, 0.3177, 0.7254]], "relaxed_in": "r²SCAN", "starting_structure": "a calculated one from the Alexandria database"}, "values": {"plasma_frequency_eV": 2.97, "rms_fermi_velocity_1e5_m_per_s": 2.33, "resistivity_times_mean_free_path_1e-16_ohm_m2": 15.0, "lowest_plasma_frequency_eV": 2.63, "highest_plasma_frequency_eV": 3.53, "resistivity_times_mean_free_path_along_best_axis_1e-16_ohm_m2": 12.1, "resistivity_times_mean_free_path_along_worst_axis_1e-16_ohm_m2": 18.5, "spin_polarisation_of_current_percent": 5}, "ground_state": {"method": "r²SCAN", "program": "dft", "energy_above_hull_meV_per_atom": 80, "magnetic_order": "ferromagnetic", "kind_of_order_is_decided_in_this_method": false}, "notes_on_the_results": {"notes": ["The plasma frequency is 3.53 eV along c, 2.64 along a and 2.63 along b, with a root mean square of 2.97.", "The resistivity times λ is 12.1 × 10⁻¹⁶ Ω m² along c, 15.8 along a and 18.5 along b, with a harmonic mean of 15.0.", "The mean plasma frequency is 2.15 eV for the majority spin and 2.05 eV for the minority spin, which add in squares. In these sums the two spins have 0.30 and 0.54 states per eV and atom, with root-mean-square velocities of 2.82 and 2.01 × 10⁵ m/s. With one relaxation time, the current's spin polarisation is 5%, in favour of the majority spin.", "The remaining notes are on the crystal's structure and ground state.", "The magnetic order is undecided, since the lowest states are too close to rank with confidence. DFT often gives a metal weak moments that the real one lacks, so this one's may not be real."]}, "run_times": {"this_property": ["r²SCAN single point with band energies, 11 runs (12 atoms, 560 k-points, spin-polarised): from 44 s (bands at 90 k-points) to 2.4 min (bands at 266 k-points) on 16 vCPUs, summing to 14 min.", "BoltzTraP2, band interpolation and Boltzmann transport, 4 runs (12 atoms): from 5 s (22 bands, 90 irreducible k-points) to 17 s (23 bands, 1,482 irreducible k-points) on 4 vCPUs (AMD EPYC), summing to 36 s.", "Together these used 3.8 vCPU-hours."]}}